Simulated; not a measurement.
{"material": "amorphous Ge₄₁Sb₂₅Se₃₄", "family": "selector and phase-change alloys", "design": {"base": "Ge", "second": "Se", "second_percent": 34, "third": "Sb", "third_percent": 25, "fourth": null, "fourth_percent": 0}, "nominal_atomic_percent": {"Ge": 41.0, "Sb": 25.0, "Se": 34.0}, "method": "One cell of this glass, which learned potentials quenched from the melt and DFT then relaxed. One cell's values scatter about the glass's. The melts were cooled under a load, which was chosen to bring six trial glasses near their measured densities. So fast a quench leaves more disorder than a real glass has, and the composition may really crystallise or unmix. VASP then calculated the cells in r²SCAN+rVV10 at one k-point, without spin. A cell counts as relaxed if no force is over 0.15 eV/Å. A learned potential proposes how the ions follow a strain or a field, and directions in which it slides are pinned. That can leave one cell's modulus a fifth too high. The moduli are Voigt's averages, an upper bound. Neighbours are counted within 0.4 Å of the sum of their covalent radii but not across four-membered rings, and their means are over the atoms. The mean bond length averages each kind of bond's median. The formation energy is from the elements' crystals and molecules, whose runs had their own cutoff and k-meshes, with no correction. The electrons' responses are plain r²SCAN's. The spectrum is of independent electrons on a finer mesh, with the empty bands raised by HSE06's shift. Tauc's line is fitted where α is 100,000 to 400,000 per cm. The index is at 1550 nm, from that spectrum alone. The index leaves out the defects' absorption, below the Tauc gap or under 0.25 eV in r²SCAN. A nearly gapless cell's index can be a fifth from the others'.", "check_against_measurements": {"summary": "Against measurements on chalcogenide films and glasses, this method's mean error, and its root-mean-square error in a change, were: density 3% low and 4% (32 cases, and 1 with no value); Young's modulus 14% low and 20% (32 cases); index 7% high and 11% (18 cases); dielectric constant κ 4% high and 24% (8 cases, and 2 with no value); Tauc gap 22% low and 29% (27 cases). Over amorphous materials of all sorts, they were 1% high and 2% for 50 bond lengths, and 1% high and 13% for 53 coordination numbers. Between like materials the Tauc gap did no better than predicting no change. There were too few cases to judge dielectric constant κ. No formation energy or thermal conductivity was compared.", "properties": {"density": {"bar": "met", "least_change_taken_as_resolved": "10%"}, "Young's modulus": {"bar": "missed, with an error in a change of 20%, against a bar of 13% and 44% for predicting no change", "least_change_taken_as_resolved": "22%"}, "refractive index": {"bar": "missed, with an error in a change of 11%, against a bar of 3.5% and 22% for predicting no change", "least_change_taken_as_resolved": "13%"}, "mean bond length": {"bar": "missed, with an error in a change of 2.7% among films, against a bar of 2% and 22% for predicting no change", "least_change_taken_as_resolved": "4%"}, "mean coordination number": {"bar": "missed, with an error in a change of 13% (15% among films), against a bar of 10% and 69% for predicting no change", "least_change_taken_as_resolved": "17%"}}, "failed": {"Tauc gap, between like materials": "an error in a change of 29%, against a bar of 9% and 24% for predicting no change"}}, "atoms_in_the_cell": {"Ge": 40, "Sb": 24, "Se": 33}, "density_g_per_cm3": 5.176, "youngs_modulus_gpa": 31.343, "mean_coordination": 3.134, "mean_bond_length_angstrom": 2.562, "formation_energy_ev_per_atom": -0.017, "static_dielectric_constant": 24.363, "refractive_index": 4.424, "tauc_gap_ev": 0.612, "bulk_modulus_gpa": 23.25, "shear_modulus_gpa": 12.288, "electronic_dielectric_constant": 16.32, "hse06_gap_between_levels_at_gamma_ev": 0.649, "failures": [], "structure_from_the_learned_potential": {"cubic_cell_side_angstrom": 13.86, "positions_angstrom": {"Ge": [[3.267, 1.119, 1.525], [4.158, 11.151, 1.827], [11.216, 8.008, 4.589], [13.785, 7.126, 8.246], [9.853, 2.021, 8.235], [13.429, 10.978, 12.138], [3.84, 4.836, 8.326], [5.078, 6.807, 11.547], [5.944, 1.767, 3.834], [2.065, 1.132, 9.386], [3.77, 13.393, 7.224], [7.425, 0.581, 11.326], [10.969, 2.536, 12.388], [13.473, 5.621, 5.98], [12.564, 3.211, 5.625], [5.565, 1.164, 9.508], [5.828, 7.502, 0.72], [10.149, 3.18, 4.895], [9.826, 11.07, 6.433], [11.643, 1.674, 1.69], [1.173, 7.233, 10.385], [8.151, 10.955, 9.592], [12.473, 6.908, 12.732], [12.76, 11.906, 4.785], [2.513, 10.212, 0.32], [12.909, 9.563, 5.555], [1.269, 9.648, 10.953], [12.362, 9.239, 13.518], [3.773, 2.877, 9.803], [0.579, 13.002, 3.229], [3.501, 6.848, 9.696], [11.457, 0.138, 13.399], [9.132, 8.706, 7.26], [6.504, 11.062, 5.701], [5.307, 3.957, 13.166], [5.491, 7.401, 6.248], [7.42, 8.726, 5.539], [9.294, 11.149, 3.987], [1.939, 7.856, 7.001], [11.283, 4.198, 10.459]], "Sb": [[8.564, 5.711, 12.89], [1.919, 3.254, 2.432], [1.054, 11.066, 8.719], [8.578, 11.045, 13.021], [5.808, 4.487, 4.431], [4.019, 6.859, 4.055], [12.541, 9.502, 8.19], [11.136, 5.755, 0.874], [3.833, 11.127, 5.87], [8.864, 8.644, 3.274], [3.167, 13.627, 13.079], [10.6, 6.487, 6.715], [3.304, 13.113, 3.545], [4.159, 8.902, 8.056], [3.462, 2.696, 4.832], [12.489, 1.728, 7.863], [5.618, 9.142, 2.781], [2.308, 5.267, 6.177], [12.864, 12.667, 10.102], [12.885, 6.595, 3.095], [13.609, 1.738, 3.57], [13.519, 9.269, 2.06], [0.797, 12.241, 0.291], [6.27, 5.033, 7.233]], "Se": [[7.95, 12.229, 7.487], [1.317, 8.928, 4.956], [10.111, 9.128, 0.368], [5.534, 1.132, 7.049], [11.577, 12.698, 6.773], [3.76, 13.19, 9.689], [9.108, 13.463, 0.003], [0.63, 5.777, 12.168], [7.664, 8.684, 9.176], [7.26, 12.425, 3.878], [9.328, 4.168, 9.078], [5.491, 1.959, 1.442], [5.31, 12.414, 0.207], [6.551, 5.01, 11.031], [8.746, 3.096, 13.084], [8.751, 1.684, 6.164], [9.496, 0.415, 9.957], [6.591, 11.994, 10.975], [11.068, 6.576, 10.792], [9.606, 2.527, 2.665], [13.219, 3.892, 9.121], [11.179, 12.171, 2.969], [7.288, 5.715, 1.321], [3.147, 3.299, 12.033], [0.465, 0.737, 11.097], [1.758, 8.138, 1.104], [6.584, 8.439, 12.48], [9.068, 5.342, 4.917], [3.975, 6.188, 13.657], [10.134, 10.79, 10.914], [1.563, 0.529, 7.096], [3.405, 9.954, 11.965], [12.483, 3.578, 0.266]]}}, "structure_relaxed_by_dft": {"cubic_cell_side_angstrom": 13.935, "positions_angstrom": {"Ge": [[3.064, 1.145, 1.458], [4.299, 11.221, 1.729], [11.339, 8.052, 4.633], [13.856, 7.169, 8.284], [9.887, 2.034, 8.267], [13.562, 11.005, 12.209], [3.796, 4.862, 8.348], [5.029, 6.76, 11.665], [5.565, 1.308, 3.761], [2.071, 1.053, 9.436], [3.735, 13.384, 7.168], [7.415, 0.595, 11.297], [11.051, 2.622, 12.469], [13.518, 5.767, 5.997], [12.66, 3.294, 5.658], [5.553, 1.102, 9.445], [5.814, 7.413, 0.818], [10.254, 3.24, 4.942], [9.833, 11.099, 6.524], [11.734, 1.742, 1.727], [1.178, 7.247, 10.425], [8.136, 11.008, 9.642], [12.507, 6.938, 12.814], [12.867, 12.103, 4.958], [2.615, 10.259, 0.245], [12.952, 9.71, 5.609], [1.277, 9.649, 10.984], [12.4, 9.292, 13.555], [3.757, 2.839, 9.785], [0.707, 13.128, 3.328], [3.52, 6.866, 9.744], [11.529, 0.204, 13.458], [9.176, 8.739, 7.282], [6.562, 11.077, 5.697], [5.408, 3.885, 13.269], [5.558, 7.43, 6.349], [7.49, 8.747, 5.543], [9.449, 11.137, 4.041], [1.947, 7.978, 7.11], [11.331, 4.232, 10.532]], "Sb": [[8.557, 5.787, 12.908], [1.866, 3.375, 2.38], [1.006, 11.061, 8.725], [8.59, 11.192, 13.086], [5.706, 4.39, 4.42], [4.075, 6.897, 4.17], [12.568, 9.524, 8.263], [11.198, 5.79, 0.957], [3.926, 11.108, 5.781], [8.961, 8.597, 3.303], [3.081, 13.74, 13.045], [10.735, 6.545, 6.803], [3.534, 13.19, 3.495], [4.233, 8.959, 8.18], [3.38, 2.707, 4.785], [12.534, 1.792, 7.884], [5.77, 9.228, 2.752], [2.326, 5.484, 6.14], [12.955, 12.685, 10.166], [13.01, 6.647, 3.065], [13.725, 1.786, 3.617], [13.615, 9.31, 1.996], [0.836, 12.224, 0.29], [6.239, 4.978, 7.239]], "Se": [[7.951, 12.293, 7.543], [1.269, 9.03, 5.035], [10.151, 9.28, 0.366], [5.533, 1.027, 6.981], [11.532, 12.737, 6.932], [3.79, 13.179, 9.654], [9.165, 13.635, 13.864], [0.583, 5.802, 12.239], [7.744, 8.71, 9.231], [7.426, 12.447, 3.922], [9.383, 4.182, 9.123], [5.292, 2.076, 1.401], [5.354, 12.637, 0.155], [6.625, 5.072, 11.087], [8.852, 3.169, 13.193], [8.822, 1.737, 6.162], [9.532, 0.405, 9.972], [6.592, 12.051, 11.064], [11.099, 6.614, 10.866], [9.721, 2.659, 2.683], [13.31, 3.853, 9.251], [11.278, 12.33, 3.093], [7.329, 5.632, 1.317], [3.222, 3.251, 12.056], [0.487, 0.691, 11.195], [1.805, 8.195, 1.074], [6.488, 8.41, 12.659], [9.175, 5.409, 5.007], [3.988, 6.046, 13.819], [10.138, 10.903, 10.957], [1.522, 0.475, 7.151], [3.436, 10.029, 11.932], [12.596, 3.65, 0.291]]}}, "run_times": ["melt and quench on a learned NEP in LAMMPS, and an anneal on PET-MAD-S 1.6, 6 runs (97 to 103 atoms): 1,240 to 1,433 s each on 4 vCPUs (AMD EPYC).", "r²SCAN+rVV10 relaxation in VASP, 6 runs (97 to 103 atoms): 465 to 1,070 s each on 16 vCPUs (AMD EPYC, Intel Xeon).", "r²SCAN response to a field in VASP, 3 runs (97 to 103 atoms): 1,191 to 3,848 s each on 16 vCPUs (Intel Xeon).", "r²SCAN+rVV10 force constants in VASP, 3 runs (97 to 103 atoms): 373 to 475 s each on 16 vCPUs (AMD EPYC, Intel Xeon).", "r²SCAN+rVV10 elastic constants in VASP, 6 runs (97 to 103 atoms): 737 to 1,288 s each on 16 vCPUs (AMD EPYC, Intel Xeon).", "HSE06 levels in VASP, 4 runs (97 to 103 atoms): 100 to 215 s each on 16 vCPUs (AMD EPYC, Intel Xeon).", "r²SCAN optical spectrum in VASP, 4 runs (97 to 103 atoms): 411 to 684 s each on 16 vCPUs (AMD EPYC).", "r²SCAN response to a field in VASP, with no result: 63 s on 16 vCPUs (AMD EPYC)."]}